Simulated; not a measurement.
{"formula": "Th2OsPt3Si4", "space_group": "P-4m2", "property": "Bader charges", "method": {"name": "r²SCAN, with Bader's analysis of the density", "program": "our DFT code", "known_error": "In our tests on over 100 crystals, our DFT code's and VASP's mean charges of an element differed by 0.01 e in the median, and by about 0.3 e at most, in perchlorates, where our DFT code's match a calculation with all the electrons."}, "notes": ["Sites are numbered by element in the order of the structure's list, and are given only where an element's atoms differ by 0.05 e or more.", "A Bader charge is not an oxidation state: in a salt it's usually smaller, and in an alloy it also counts how the atoms share the space.", "Our own script averages the atoms' charges, and gives any maximum of the density on a bond between two like atoms of a non-metal or metalloid to those atoms.", "Electrons between the atoms, as in an electride, count as an atom's unless the density has a maximum there.", "The values leave out spin–orbit coupling."], "values": {"mean_charges_e": {"Th": 1.92, "Os": -1.23, "Pt": -1.93, "Si": 0.79}, "charges_of_unlike_sites_e": {"Pt1": -1.45, "Pt2": -2.16, "Si1": 0.96, "Si2": 0.96, "Si3": 0.62}, "mean_basin_volumes_Å3": {"Th": 20.6, "Os": 20.9, "Pt": 22.8, "Si": 11.5}}, "structure": {"cell": {"a": 4.2, "c": 9.999}, "sites": [["Th", "2g", 0, 0.5, 0.2486], ["Os", "1a", 0, 0, 0], ["Pt", "1b", 0.5, 0.5, 0], ["Pt", "2g", 0, 0.5, 0.6219], ["Si", "1c", 0.5, 0.5, 0.5], ["Si", "1d", 0, 0, 0.5], ["Si", "2g", 0, 0.5, 0.869]], "relaxed_in": "r²SCAN", "starting_structure": "a calculated one from the Alexandria database"}, "ground_state": {"method": "r²SCAN", "program": "our DFT code", "energy_above_hull_meV_per_atom": 0, "magnetic_order": "none"}, "run_times": {"this_property": ["Our DFT code, r²SCAN single point with Bader charges (10 atoms, 486 k-points): 95 s on 4 vCPUs (Intel Xeon)."]}}